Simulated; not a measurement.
{"formula": "CoIr", "space_group": "Cm", "property": "orbital make-up of the electronic states", "method": {"name": "r²SCAN, with Löwdin's projections of the states", "program": "our DFT code", "known_error": "In our tests on 61 crystals, our DFT code and VASP agreed within 0.05 eV on a centre and 1 point on a share nine times in ten, but another choice of orbitals often changes a share by 10 to 60% of itself, and typically moves a centre by 0.1 eV, or by 0.3 for an early metal's d and 0.7 for a metal's p."}, "notes": ["Our DFT code projects the states on free atoms' orbitals, made orthogonal by Löwdin's method, and our own script averages over energy, so counts and shares are approximate.", "A shell's centre is the mean energy of the middle 80% of its filled states, over all its element's atoms, and its marks are the means around their 10% and 90% points. Its count includes its share of the bonds, so a formally empty shell has one too.", "Energies are from the Fermi level, and states are counted down to −12 eV. A shell may have gaps between its marks, so its centre is a mean and needn't be a level. Weight in a distant band can pull a mark far out, and the centre too.", "Densities of states are of both spins, and are converged to about 5%, except beside narrow peaks and in dips. Those at the Fermi level are averaged over about 0.1 eV, so beside a steep edge they take in its tail.", "The rest of the states lies in shells that aren't named, such as most elements' outer s, or in no orbital, as between the atoms. Most metals' empty p shells aren't projected on, so their neighbours' counts and shares take in part of that weight.", "These states are calculated without spin–orbit coupling, which would split Ir 5d.", "The remaining notes are on the crystal's structure and ground state.", "r²SCAN puts the magnetic metals Cr, Fe and Co too low in energy beside many of their compounds, so one that has been made can seem unstable, most of all where that element is among its competing phases.", "r²SCAN can give a metal moments that are too large, or that the real one lacks, and can choose the wrong order."], "caution": "The crystal's structure or ground state is in some doubt; see the notes after the results.", "structure": {"cell": {"a": 9.555, "b": 2.666, "c": 6.21, "beta": 104.71}, "sites": [["Co", "2a", 0, 0, 0], ["Co", "2a", 0.0561, 0, 0.6022], ["Co", "2a", 0.3948, 0, 0.2728], ["Ir", "2a", 0.3399, 0, 0.6641], ["Ir", "2a", 0.6668, 0, 0.3276], ["Ir", "2a", 0.7221, 0, 0.9399]], "relaxed_in": "r²SCAN", "starting_structure": "a calculated one from the Alexandria database"}, "values": {"filled_shells": {"Co 3d": {"electrons_per_atom": 7.7, "centre_eV": -2.74, "lower_mark_eV": -5.1, "upper_mark_eV": -0.7}, "Ir 5d": {"electrons_per_atom": 8.0, "centre_eV": -3.74, "lower_mark_eV": -6.4, "upper_mark_eV": -0.8}}, "states_at_the_fermi_level_per_eV_per_atom": 0.89, "mean_states_per_eV_per_atom_in_ranges_from_the_fermi_level": {"−1.5 to 0 eV": 1.27, "−0.3 to 0 eV": 1.04, "0 to 0.3 eV": 0.82, "0 to 1.5 eV": 1.05}, "shares_at_the_fermi_level_percent": {"Co 3d": 50, "Ir 5d": 43, "the rest": 7}, "states_at_the_fermi_level_per_eV_per_atom_of_its_element": {"Co 3d": 0.89, "Ir 5d": 0.75}}, "ground_state": {"method": "r²SCAN", "program": "our DFT code", "energy_above_hull_meV_per_atom": 28, "magnetic_order": "ferromagnetic"}, "notes_on_the_results": {"notes": ["Within 1.5 eV of the Fermi level the density of states, per eV and atom and averaged over about 0.1 eV, is highest (1.51) at −1.00 eV. Within 1.5 eV of the Fermi level it is lowest (0.81) at +0.10 eV.", "The remaining notes are on the crystal's structure and ground state.", "Another structure of this formula, one from the Materials Project in space group P-6m2, lies 17 meV per atom below the crystal."]}, "run_times": {"this_property": ["Our DFT code, r²SCAN single point with density of states (6 atoms, 1,176 k-points, 6,875-point k-mesh for the density of states, spin-polarised): 2.7 min on 16 vCPUs (AMD EPYC)."]}}